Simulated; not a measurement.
{"material": "amorphous Hf₇₆Si₂₄ oxide", "family": "amorphous high-κ oxides", "design": {"base": "Hf", "second": "Si", "second_percent": 24, "third": null, "third_percent": 0, "fourth": null, "fourth_percent": 0, "nitrogen": 0}, "nominal_atomic_percent": {"Hf": 25.33, "O": 66.67, "Si": 8.0}, "method": "One cell of this glass, which learned potentials quenched from the melt and DFT then relaxed. One cell's values scatter about the glass's. Springs kept the hot anions from pairing. So fast a quench leaves more disorder than a real glass has, and the composition may really crystallise or unmix. VASP then calculated the cells in r²SCAN+rVV10 at one k-point, without spin. A cell counts as relaxed if no force is over 0.15 eV/Å. A learned potential proposes how the ions follow a strain or a field, and directions in which it slides are pinned. That can leave one cell's modulus a fifth too high. The moduli are Voigt's averages, an upper bound. Neighbours are counted within 1.32 times the cation's usual distance to its three nearest anions, and their means are over the cations. The mean bond length averages each kind of bond's median. The formation energy is from the elements' crystals and molecules, whose runs had their own cutoff and k-meshes, with no correction. The electrons' responses are plain r²SCAN's. The spectrum is of independent electrons on a finer mesh, with the empty bands raised by HSE06's shift. Tauc's line is fitted where α is 30,000 to 200,000 per cm, and no gap is given where it ends well below the cells' lowest transitions. The index is at 633 nm, from ε∞ in a finite field, with that spectrum's dispersion.", "check_against_measurements": {"summary": "Against measurements on dense films and bulk glasses of oxides and oxynitrides, this method's mean error, and its root-mean-square error in a change, were: density 1% low and 5% (45 cases); Young's modulus 18% low and 21% (29 cases); index 1% high and 3% (34 cases); dielectric constant κ 3% low and 37% (76 cases); Tauc gap 13% low and 23% (31 cases, and 1 with no value). Over amorphous materials of all sorts, they were 1% high and 2% for 50 bond lengths, and 1% high and 13% for 53 coordination numbers. No formation energy or thermal conductivity was compared.", "properties": {"density": {"bar": "met", "least_change_taken_as_resolved": "12%"}, "Young's modulus": {"bar": "missed, with an error in a change of 21% (23% among films), against a bar of 11% and 64% for predicting no change", "least_change_taken_as_resolved": "26%"}, "refractive index": {"bar": "missed, with an error in a change of 4.1% among films, against a bar of 3.5% and 19% for predicting no change", "least_change_taken_as_resolved": "7%"}, "dielectric constant κ": {"bar": "missed, with an error in a change of 37% (45% among films), against a bar of 15% and 90% for predicting no change", "least_change_taken_as_resolved": "57%"}, "Tauc gap": {"bar": "missed, with an error in a change of 23%, against a bar of 9% and 39% for predicting no change", "least_change_taken_as_resolved": "26%"}, "mean bond length": {"bar": "missed, with an error in a change of 2.7% among films, against a bar of 2% and 22% for predicting no change", "least_change_taken_as_resolved": "4%"}, "mean coordination number": {"bar": "missed, with an error in a change of 13% (15% among films), against a bar of 10% and 69% for predicting no change", "least_change_taken_as_resolved": "17%"}}}, "atoms_in_the_cell": {"Hf": 25, "O": 66, "Si": 8}, "density_g_per_cm3": 7.428, "youngs_modulus_gpa": 126.558, "mean_coordination": 5.636, "mean_bond_length_angstrom": 2.019, "formation_energy_ev_per_atom": -3.519, "static_dielectric_constant": 12.687, "refractive_index": 1.925, "tauc_gap_ev": 5.76, "bulk_modulus_gpa": 121.305, "shear_modulus_gpa": 47.717, "electronic_dielectric_constant": 3.612, "hse06_gap_between_levels_at_gamma_ev": 5.445, "failures": [], "structure_from_the_learned_potential": {"cubic_cell_side_angstrom": 10.892, "positions_angstrom": {"Hf": [[0.728, 9.09, 9.422], [9.482, 9.154, 7.217], [6.542, 10.475, 8.206], [1.355, 4.558, 0.883], [2.775, 7.682, 1.106], [0.076, 1.732, 9.792], [9.02, 4.386, 2.814], [7.858, 0.611, 4.994], [2.771, 2.593, 6.61], [8.133, 7.288, 4.322], [10.116, 5.491, 9.27], [4.488, 0.281, 5.358], [4.758, 5.711, 5.966], [7.947, 5.666, 6.898], [5.39, 9.04, 0.059], [8.467, 8.227, 9.92], [1.849, 6.929, 4.468], [4.14, 4.603, 2.677], [7.952, 2.641, 10.457], [5.708, 3.07, 8.303], [10.467, 4.005, 5.494], [7.01, 5.564, 0.318], [8.05, 10.846, 1.221], [10.259, 7.436, 1.666], [1.433, 1.913, 3.536]], "O": [[9.91, 8.461, 3.483], [7.128, 9.968, 10.262], [8.34, 0.328, 7.317], [3.636, 6.055, 4.141], [1.018, 2.634, 5.607], [0.93, 8.036, 0.23], [9.031, 7.453, 6.171], [2.109, 0.88, 1.914], [8.312, 0.197, 3.172], [6.215, 4.552, 7.018], [3.605, 1.129, 10.54], [8.281, 4.11, 0.956], [9.419, 1.124, 0.013], [1.019, 5.478, 10.043], [4.007, 3.465, 9.298], [9.15, 8.99, 0.862], [3.043, 10.282, 6.394], [7.684, 8.78, 8.064], [6.287, 10.485, 6.125], [8.81, 5.143, 4.8], [5.324, 4.206, 4.434], [2.513, 8.53, 8.331], [4.463, 9.884, 3.859], [6.353, 1.341, 9.112], [1.023, 8.886, 5.054], [1.427, 7.62, 2.616], [0.332, 0.177, 3.722], [4.95, 9.313, 8.86], [6.672, 7.53, 10.779], [4.674, 6.871, 7.677], [2.747, 7.632, 6.078], [8.003, 2.875, 8.218], [6.763, 8.548, 3.72], [3.361, 4.41, 6.575], [1.679, 2.805, 10.723], [10.77, 5.384, 1.893], [0.646, 9.554, 7.349], [7.049, 1.569, 0.873], [10.0, 3.519, 10.007], [8.051, 6.151, 8.811], [10.41, 1.727, 7.927], [4.658, 8.039, 1.965], [3.118, 1.677, 4.723], [10.296, 7.573, 8.7], [2.951, 5.684, 1.243], [9.806, 9.874, 9.217], [4.982, 2.811, 2.443], [6.504, 4.078, 9.978], [0.69, 5.523, 5.017], [9.468, 10.074, 5.378], [3.952, 7.509, 10.239], [4.629, 1.798, 6.991], [2.046, 1.951, 8.446], [2.237, 3.605, 2.577], [6.052, 1.532, 4.545], [7.576, 3.147, 3.373], [9.842, 4.798, 7.299], [8.496, 6.432, 2.525], [10.493, 3.18, 3.516], [8.896, 2.247, 5.787], [6.64, 6.564, 5.528], [5.667, 5.389, 1.66], [3.306, 9.689, 0.602], [1.243, 0.007, 10.414], [9.242, 6.526, 0.026], [6.114, 10.017, 1.715]], "Si": [[6.025, 2.914, 3.661], [8.926, 1.865, 7.382], [5.486, 9.093, 2.931], [2.043, 9.036, 6.592], [2.954, 2.376, 9.741], [2.563, 0.236, 0.545], [4.015, 7.928, 8.653], [10.675, 9.698, 4.302]]}}, "structure_relaxed_by_dft": {"cubic_cell_side_angstrom": 10.868, "positions_angstrom": {"Hf": [[0.732, 9.072, 9.403], [9.459, 9.13, 7.205], [6.526, 10.471, 8.199], [1.357, 4.538, 0.894], [2.77, 7.661, 1.1], [0.068, 1.723, 9.759], [9.004, 4.379, 2.802], [7.835, 0.595, 4.979], [2.765, 2.564, 6.601], [8.115, 7.258, 4.307], [10.103, 5.479, 9.252], [4.487, 0.278, 5.346], [4.75, 5.699, 5.942], [7.934, 5.649, 6.882], [5.374, 9.021, 0.058], [8.442, 8.209, 9.897], [1.847, 6.921, 4.461], [4.137, 4.604, 2.666], [7.914, 2.621, 10.431], [5.688, 3.081, 8.285], [10.442, 3.99, 5.485], [7.022, 5.556, 0.315], [8.032, 10.82, 1.212], [10.248, 7.424, 1.656], [1.429, 1.922, 3.543]], "O": [[9.884, 8.434, 3.478], [7.107, 9.963, 10.238], [8.313, 0.339, 7.303], [3.634, 6.053, 4.133], [1.012, 2.621, 5.603], [0.921, 8.003, 0.223], [9.006, 7.432, 6.159], [2.108, 0.89, 1.922], [8.305, 0.178, 3.165], [6.199, 4.553, 7.003], [3.6, 1.122, 10.518], [8.273, 4.086, 0.952], [9.381, 1.108, 10.868], [1.029, 5.456, 10.019], [3.982, 3.468, 9.282], [9.134, 8.969, 0.857], [3.029, 10.284, 6.391], [7.656, 8.77, 8.05], [6.275, 10.449, 6.113], [8.793, 5.132, 4.786], [5.313, 4.182, 4.427], [2.5, 8.514, 8.319], [4.437, 9.848, 3.857], [6.374, 1.371, 9.123], [1.019, 8.87, 5.041], [1.421, 7.608, 2.612], [0.332, 0.181, 3.711], [4.937, 9.296, 8.835], [6.664, 7.518, 10.759], [4.672, 6.856, 7.657], [2.742, 7.621, 6.074], [7.975, 2.901, 8.166], [6.753, 8.535, 3.718], [3.367, 4.379, 6.562], [1.66, 2.787, 10.712], [10.751, 5.378, 1.894], [0.637, 9.543, 7.331], [7.028, 1.572, 0.905], [9.97, 3.507, 9.97], [8.033, 6.133, 8.799], [10.386, 1.741, 7.89], [4.645, 8.011, 1.963], [3.123, 1.683, 4.713], [10.256, 7.568, 8.688], [2.953, 5.664, 1.225], [9.787, 9.869, 9.191], [4.966, 2.807, 2.42], [6.487, 4.079, 9.952], [0.695, 5.509, 5.016], [9.444, 10.053, 5.369], [3.944, 7.488, 10.217], [4.631, 1.77, 6.995], [2.026, 1.936, 8.437], [2.235, 3.603, 2.58], [6.035, 1.513, 4.521], [7.569, 3.133, 3.368], [9.833, 4.789, 7.286], [8.465, 6.411, 2.5], [10.487, 3.17, 3.492], [8.881, 2.246, 5.75], [6.624, 6.542, 5.504], [5.678, 5.39, 1.664], [3.301, 9.663, 0.613], [1.233, 0.001, 10.406], [9.223, 6.503, 0.026], [6.106, 9.987, 1.714]], "Si": [[6.013, 2.897, 3.639], [8.9, 1.874, 7.348], [5.468, 9.067, 2.926], [2.035, 9.029, 6.576], [2.938, 2.37, 9.727], [2.556, 0.234, 0.554], [4.006, 7.908, 8.633], [10.645, 9.678, 4.286]]}}, "run_times": ["melt and quench on the learned potential PET-MAD-S 1.6 (with VASP's single points, to correct its pressure), 5 runs (99 to 102 atoms): 3,611 to 7,002 s each on 4 vCPUs (AMD EPYC, Intel Xeon).", "r²SCAN+rVV10 relaxation in VASP, 6 runs (99 to 102 atoms): 273 to 834 s each on 16 vCPUs (AMD EPYC, Intel Xeon).", "r²SCAN response to a field in VASP, 4 runs (99 to 102 atoms): 1,213 to 1,761 s each on 16 vCPUs (AMD EPYC).", "r²SCAN+rVV10 force constants in VASP, 4 runs (99 to 102 atoms): 426 to 990 s each on 16 vCPUs (AMD EPYC, Intel Xeon).", "r²SCAN+rVV10 elastic constants in VASP, 6 runs (99 to 102 atoms): 722 to 1,336 s each on 16 vCPUs (AMD EPYC, Intel Xeon).", "HSE06 levels in VASP, 4 runs (99 to 102 atoms): 149 to 331 s each on 16 vCPUs (AMD EPYC, Intel Xeon).", "r²SCAN optical spectrum in VASP, 4 runs (99 to 102 atoms): 424 to 755 s each on 16 vCPUs (AMD EPYC, Intel Xeon).", "melt and quench on the learned potential PET-MAD-S 1.6 (99 atoms): 7,107 s on 4 vCPUs (AMD EPYC)."]}